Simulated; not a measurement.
{"fragment": "WCl5", "formula": "WCl5", "covered_by": "I*, 7 in the cell, or 5.6 a nm²", "face": "tetragonal WSi₂(112)", "about": "Part of a network of reactions for the thermal atomic layer deposition of WSi2 on itself. The slab was cut from the crystal at rev-vdW-DF2's lattice (a = 3.226, c = 7.858 Å), and is 8.4 Å thick, with its lowest 57% of atoms held and Si outermost. In rev-vdW-DF2 it had the lowest surface energy of 19 endings of 9 low-index faces that aren't polar, each in its smallest cell, at chemical potentials midway between those of the film's equilibria with its two neighbouring solids. In rev-vdW-DF2's tests of this slab with Cl, CO and an adatom, a finer k-mesh than the energies' moved an energy of adsorption by up to 0.005 eV (0.3%), a wider cell (where the site was the same) by 0.04 eV (2.4%), and more held layers by 0.09 eV (5.5%), where the percentages are of those energies' mean size. Its outer atoms shift off their symmetric places, in patterns that lie within 0.02 eV a cell of one another. The film is taken to be this form of the crystal, though it may grow in another, or be amorphous.", "method": "Plane-wave PAW DFT in our DFT code. rev-vdW-DF2 made the structures and vibrations, from starts that learned potentials proposed, and r²SCAN+rVV10, optB88-vdW and RPBE are single points on those structures. optB88-vdW is close kin to rev-vdW-DF2, so their agreement shows little. RPBE has no dispersion, so it binds large fragments too weakly, to the slab and to each other. A star marks what is adsorbed. Energies are electronic, with no zero-point energy unless they say so. PET-MAD ran with D3 dispersion. The slab is W24Si60, with its lowest 48 atoms held, in a cell of 1.24 nm² by 30 Å, with a dipole correction. Its k-mesh is 2×2 shifted for structures and 3×3 for energies, which are extrapolated from a Gaussian smearing of 0.2 eV. Each energy had a search for lower electronic states. rev-vdW-DF2's also tested for a magnet, and the other methods have spin only where it found one. In a bond or a structure the slab's atoms are marked (s) and the layer's (l), and z is from the slab's highest atom under the layer alone. Atoms count as bonded within 1.22 times the sum of their covalent radii plus 0.1 Å, and hollows of different stacking aren't told apart. Wavenumbers are with the slab held still, so by the reduced mass the stretch of a bond to one of its atoms is too low, by up to about half where that atom is much the lighter. The layer is held still too, so the stretch of a heavy atom's bond to one of its light atoms can be several times too low. The layer's copies are spectators, and whatever the equation names is added to them. Every structure has that same count, which stay whole on the slab but are arranged anew, and its energy is taken against the layer alone, as its own search arranged it, which needn't be the lowest way. What is added can squeeze the spectators into the rest of a small cell, which can cost more than on a wide face at this coverage. Only a metal atom that is added, bare or in a complex, may bond to spectators, and not if one of its ligands is their like. Any other bond to one counts as another species, and so as another step. Whether such a layer would form, or last at a process's temperature, isn't tested here.", "the_layer_alone_in_rev-vdW-DF2": {"copies_by_their_bonds": {"I to 1 Si": 6, "I to 2 Si and 1 W": 1}, "it_rebuilds_the_face": "It moves atoms of the slab by up to about 1.4 Å."}, "known_errors": ["Against 9 binding energies of H, O and small molecules on Ru, Rh and Ir, derived from measurements, the mean absolute error was 0.33 eV (29% of the mean size) in rev-vdW-DF2, 0.49 (43%) in r²SCAN+rVV10, 0.33 (29%) in optB88-vdW and 0.29 (25%) in RPBE. In rev-vdW-DF2, all of them were too strong. RPBE's error is mostly that of NH₃ and two alkanes, which it binds too weakly or not at all. In rev-vdW-DF2, 7 differences between them of over 0.2 eV (0.61 on average) were 25% off, and 100% had the right sign. So rev-vdW-DF2 missed our pass mark (0.2 eV and 25%, with differences under 50% off and 85% right in sign). Trends between faces are barely tested. No measured case had a halogen, a precursor or a large ligand, or was on Mo or a compound.", "In all 26 whole reactions that were checked against tabulated enthalpies (of metal halides, carbonyls and RuO₄), all four methods put the way from the gaseous precursor to the film too far uphill, by a mean 1.6 to 1.9 eV a molecule (47% to 57% of the mean size). Their spread doesn't show this error, and how it's shared among the steps is unknown.", "That check is of clean faces. Among spectators only two values were checked, water's binding among O on Ru and CO's barrier to burning among O on Rh (with 0.44 of a layer, against the measured 0.5), and the mean absolute error was 0.18 eV (20% of the mean size) in rev-vdW-DF2, 0.33 (37%) in r²SCAN+rVV10, 0.18 (21%) in optB88-vdW and 0.27 (30%) in RPBE. These are too few for a pass.", "A lower arrangement may exist. A fragment that is no step's reactant has seldom had such a start.", "Of 161 random states and tops on covered faces, a search twice as long from another seed found one lower by over 0.1 eV for 29 (18%), by 1.12 eV at most, and only a higher one for 25. It found one for 1 of the 2 that had none.", "In 14 random cases with no spin in the narrower cells, VASP's r²SCAN+rVV10 gave the saddles' heights over their two ends within 0.008 eV of this program's on average (1.0% of their mean size), and 0.04 eV at worst."], "search": "The learned potential PET-MAD relaxed 112 starts, and then 96 changes to the lowest. The starts brought the free molecule down onto the layer or into a hole in it, or took its poses from the clean face, so a lower form may lie behind a barrier. Some were set aside, as two spectators came within bonding distance (15 starts); one of the slab's atoms left its site (7 starts); it broke up (1 start). Another learned potential relaxed the lowest again. DFT relaxed 5 of the proposed structures.", "reaction": "WCl5(g) → WCl5*", "its_energy_eV": {"covered": {"rev-vdW-DF2": -0.54, "r²SCAN+rVV10": -0.73, "optB88-vdW": -0.68, "RPBE": 1.38, "range": "2.11 eV, 253% of their mean size (0.19 eV without RPBE)", "signs": "differ, but only by RPBE's"}, "clean": {"rev-vdW-DF2": -2.9, "r²SCAN+rVV10": -3.2, "optB88-vdW": -2.88, "RPBE": -1.32}}, "rise_from_the_clean_face_eV": {"rev-vdW-DF2": 2.36, "r²SCAN+rVV10": 2.47, "optB88-vdW": 2.2, "RPBE": 2.7, "range": "0.50 eV, 21% of their mean size (0.27 eV without RPBE)", "signs": "agree"}, "entrance": {"about": "A rough estimate of what it costs to get through the layer. PET-MAD pressed the molecule through the layer onto the slab and lifted it off in several ways, and DFT relaxed only the highest point of the lowest one or two, with the height of its centre held and springs that keep its bonds from stretching far, which can raise it. A point whose layer then moved by over 0.8 Å is passed over, so the easiest way in may be lower. It lay 2.3 Å from the slab. That is no saddle, it includes any rearranging of the layer, and the factor has no entropy. In rev-vdW-DF2 it takes 2.2 eV/Å to hold it there, so it's on a steep slope, and the top lies elsewhere.", "above_the_free_molecule_eV": {"rev-vdW-DF2": 0.5, "r²SCAN+rVV10": 0.4, "optB88-vdW": 0.57, "RPBE": 3.01, "range": "2.61 eV, 233% of their mean size (0.17 eV without RPBE)", "signs": "agree"}, "°C": [200, 300, 400], "log10_Boltzmann_factor": {"rev-vdW-DF2": [-5.4, -4.4, -3.8], "r²SCAN+rVV10": [-4.2, -3.5, -3.0], "optB88-vdW": [-6.1, -5.0, -4.3], "RPBE": [-32.0, -26.4, -22.5], "range": [27.8, 22.9, 19.5], "range_without_RPBE": [1.9, 1.5, 1.3]}}, "in_rev-vdW-DF2": {"bonded": "Cl to 1 Si; W to a spectator's I", "bonded_on_the_clean_face": "W to 2 Si and 1 W; Cl to 1 Si (×4)", "bonds_to_the_slab_Å": {"Cl5–Si(s)": [2.23]}, "own_bonds_Å": {"W1–Cl2": 2.29, "W1–Cl3": 2.28, "W1–Cl4": 2.27, "W1–Cl5": 2.56, "W1–Cl6": 2.31}, "bader_charge_e": -0.57, "bader_charges_e": {"W1": 1.94, "Cl2": -0.45, "Cl3": -0.49, "Cl4": -0.44, "Cl5": -0.67, "Cl6": -0.48}, "work_function_eV": {"the_layer_alone": 5.13, "with_it": 5.42}, "moment_of_the_cell_μB": 1.31, "to_the_nearest_spectators_Å": ["W1–I(l) 2.87", "Cl3–I(l) 3.62", "Cl3–I(l) 3.69"], "structure_Å": "W1 0.00 0.00 3.73; Cl2 0.48 -1.94 4.86; Cl3 1.90 0.05 2.47; Cl4 0.75 1.33 5.42; Cl5 -0.88 -1.50 1.85; Cl6 -2.23 0.04 4.32; Si(s) -0.45 -1.11 -0.31; I(l) -0.77 2.31 2.22; I(l) 5.44 -0.65 2.24; I(l) 3.59 3.14 1.34"}, "notes": ["WCl5* is bound differently on the clean face (W to 2 Si and 1 W; Cl to 1 Si (×4)), so the two faces' values are of unlike states."], "doubts": ["Some of these results are doubtful; see the notes after them."], "notes_on_the_results": {"doubts": ["WCl5*, with the layer, moves an atom of the slab by about 1.47 Å, so it doesn't simply lie on the face as that was cut."]}, "run_times": ["a search for a fragment's layers with the learned potential PET-MAD (102 atoms): 2,948 s on 16 vCPUs (AMD EPYC).", "anneals by molecular dynamics, and relaxations with a learned potential, and not DFT (91 atoms): 115 s on one shared H100.", "relaxations with a learned potential, and not DFT, 2 runs (91 to 97 atoms): 1 to 2 s each on one shared H100.", "rev-vdW-DF2 relaxation of a slab in our DFT code, 10 runs (91 to 97 atoms): 81 to 1,215 s each on 16 vCPUs (AMD EPYC, Intel Xeon).", "rev-vdW-DF2 single point on a slab in our DFT code, with a search for lower electronic states, 7 runs (91 to 97 atoms): 22 to 581 s each on 16 vCPUs (AMD EPYC, Intel Xeon).", "a search for a fragment's poses with the learned potential PET-MAD (90 atoms): 1,185 s on 16 vCPUs (AMD EPYC).", "a search for a fragment's poses among spectators with the learned potential PET-MAD (97 atoms): 2,221 s on 16 vCPUs (Intel Xeon).", "r²SCAN+rVV10 single point on a slab in our DFT code, with a search for lower electronic states, 4 runs (91 to 97 atoms): 123 to 683 s each on 16 vCPUs (AMD EPYC).", "optB88-vdW single point on a slab in our DFT code, with a search for lower electronic states, 4 runs (91 to 97 atoms): 58 to 272 s each on 16 vCPUs (AMD EPYC, Intel Xeon).", "RPBE single point on a slab in our DFT code, with a search for lower electronic states, 4 runs (91 to 97 atoms): 47 to 360 s each on 16 vCPUs (AMD EPYC, Intel Xeon).", "rev-vdW-DF2 force constants of an adsorbate by finite differences in our DFT code (97 atoms): 2,181 s on 16 vCPUs (Intel Xeon).", "rev-vdW-DF2 relaxation with a molecule's height held in our DFT code, with the learned potential PET-MAD choosing the steps, 2 runs (97 atoms): 217 to 448 s each on 16 vCPUs (AMD EPYC, Intel Xeon)."]}